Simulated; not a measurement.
{"formula": "Sr2Cu3AuSn4", "space_group": "P-4m2", "property": "relaxed structure and formation energy", "method": {"name": "r²SCAN", "program": "dft", "known_error": "On alloys and other crystals with few anions or none in our tests, it missed measured formation enthalpies by 0.05 eV per atom and volumes by 1.5% on average. Its competing phases and elements may have used any of our builds. Put on one zero, their energies agreed within 0.13 meV per atom in nine of ten, but about one magnetic run in fifty ended in another state."}, "notes": ["A learned potential took the relaxation's first steps, and DFT finished it. No distortion of lower symmetry was looked for, except any that an order of spins or orbitals brings, so the crystal may be unstable against one.", "The values with spin–orbit coupling rest on a further run, with no atom moved. All the others leave it out.", "The hull is built from a list of measured and predicted phases of these elements, in the same method. Most of those were relaxed by a learned potential and then loosely by DFT, which in a few left the potential's cell as it was.", "In our tests the cohesive energies of 22 transition metals missed by 0.4 eV per atom on average, and a compound carries its elements' errors in proportion.", "The states at the Fermi level are averaged over about 0.1 eV.", "A label such as Cu1 counts that element's sites, in the structure's order.", "The formation energy is relative to fcc Sr (ferromagnetic in r²SCAN, unlike the real metal; the moments lower that metal by about 8 meV per Sr atom), fcc Cu, fcc Au and grey Sn.", "Our list of phases has no other structure of this formula, so none was compared.", "r²SCAN puts grey tin, the reference for Sn, about 0.1 eV per atom too far below white tin, the metal (against the real difference in Mehl et al., arXiv:2010.07168). So a metal's formation energy can be about 0.1 eV too high for each Sn atom, as our fit to measured intermetallics also finds, with a wide scatter. That changes its energy above the hull only where elemental Sn is a competing phase."], "values": {"formation_energy_eV_per_atom": -0.405, "energy_above_hull_meV_per_atom": 30, "cohesive_energy_eV_per_atom": 3.58, "band_gap_eV": 0.0, "states_at_fermi_level_per_eV_per_atom": 0.37, "unenhanced_sommerfeld_coefficient_mJ_per_K2_per_mol_of_atoms": 0.88, "density_g_per_cm3": 7.56, "volume_Å3_per_atom": 22.8, "magnetic_order": "none", "formation_energy_with_spin_orbit_eV_per_atom": -0.408, "band_gap_with_spin_orbit_eV": 0.0, "states_at_fermi_level_with_spin_orbit_per_eV_per_atom": 0.37, "dimensions_of_bonding": 3, "is_polar": false, "nearest_neighbours_Å": {"Cu–Sn": 2.58, "Au–Sn": 2.71, "Sr–Sn": 3.45}, "neighbours": {"Sr": "8 Sn (4 at 3.45 and 4 at 3.61 Å), 6 Cu (2 at 3.50 and 4 at 3.52 Å) and 2 Au at 3.50 Å [1 more Sn at 4.10 Å]", "Cu1": "4 Sn at 2.71 Å, 4 Au at 3.24 Å and 4 Sr at 3.50 Å", "Cu2": "5 Sn (1 at 2.58 and 4 at 2.68 Å) and 4 Sr at 3.52 Å", "Au": "4 Sn at 2.71 Å, 4 Cu at 3.24 Å and 4 Sr at 3.50 Å", "Sn1 and Sn2": "4 Cu at 2.68 Å, 4 Sn at 3.24 Å and 4 Sr at 3.61 Å [distorted cuboctahedron]", "Sn3": "3 Cu (1 at 2.58 and 2 at 2.71 Å), 2 Au at 2.71 Å and 4 Sr at 3.45 Å [1 more Sr at 4.10 Å]"}, "lowest_mixture_of_other_formulas": [{"formula": "SrCu9Sn4", "space_group": "I4/mcm", "share_of_atoms": 0.35, "formation_energy_eV_per_atom": -0.147, "structure_is_from": "the Materials Project"}, {"formula": "SrAuSn", "space_group": "Pnma", "share_of_atoms": 0.3, "formation_energy_eV_per_atom": -0.815, "structure_is_from": "the Materials Project"}, {"formula": "SrCuSn2", "space_group": "Cmcm", "share_of_atoms": 0.3, "formation_energy_eV_per_atom": -0.466, "structure_is_from": "the Materials Project"}, {"formula": "Sn", "share_of_atoms": 0.05}], "energy_above_that_mixture_meV_per_atom": 30}, "structure": {"cell": {"a": 4.579, "c": 10.873}, "sites": [["Sr", "2g", 0, 0.5, 0.2436], ["Cu", "1a", 0, 0, 0], ["Cu", "2g", 0, 0.5, 0.629], ["Au", "1b", 0.5, 0.5, 0], ["Sn", "1c", 0.5, 0.5, 0.5], ["Sn", "1d", 0, 0, 0.5], ["Sn", "2g", 0, 0.5, 0.8667]], "relaxed_in": "r²SCAN", "before_relaxation": {"source": "a calculated one from the Alexandria database", "space_group": "P-4m2", "cell": {"a": 4.66, "c": 10.846}, "sites": [["Sr", "2g", 0, 0.5, 0.2425], ["Cu", "1a", 0, 0, 0], ["Cu", "2g", 0, 0.5, 0.6271], ["Au", "1b", 0.5, 0.5, 0], ["Sn", "1c", 0.5, 0.5, 0.5], ["Sn", "1d", 0, 0, 0.5], ["Sn", "2g", 0, 0.5, 0.8673]]}}, "notes_on_the_results": {"notes": ["No lower state came from starting with parallel or opposed spins."]}, "run_times": {"relaxation_and_ground_state": ["The learned potential PET-MAD, first guess at the structure, which DFT may not use (10 atoms): 11 s on 4 vCPUs (AMD EPYC).", "r²SCAN single point, 8 runs (10 atoms): from 12 s (144 k-points, light settings) to 30 s (144 k-points, spin-polarised, light settings) on 4 vCPUs, summing to 2.8 min.", "r²SCAN single point, 3 runs (20 atoms, 72 k-points, spin-polarised, light settings): 19 to 26 s each on 16 vCPUs (AMD EPYC), summing to 67 s.", "r²SCAN relaxation (10 atoms, 192 k-points, 5 steps): 14 s on 16 vCPUs (AMD EPYC).", "r²SCAN single point with band energies (10 atoms, 196 k-points, bands at 121 k-points): 14 s on 16 vCPUs (AMD EPYC).", "r²SCAN single point with density of states (10 atoms, 147 k-points, 1,176-point k-mesh for the density of states): 17 s on 16 vCPUs (AMD EPYC).", "r²SCAN+SOC single point with density of states (10 atoms, 147 k-points, 1,176-point k-mesh for the density of states): 50 s on 16 vCPUs (AMD EPYC).", "Together these used 55 vCPU-minutes."]}}